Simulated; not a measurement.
{"formula": "CrNiAl2", "space_group": "P4/mmm", "property": "magnetic moments under pressure", "method": {"name": "r²SCAN, from cells of slightly less and more volume with the shape and atoms relaxed, at 0 K", "program": "dft", "known_error": "In our tests of r²SCAN on three strongly magnetic metals, the net moment's fall with pressure was within 12% of the measured one in two of them, but three times too small in YFe₂, and in 29 crystals whose d ln m/d ln V was 1 or more, another meta-GGA found no magnetic order in half, and typically differed by a factor of two in the rest."}, "notes": ["The remaining notes are on the crystal's structure and ground state.", "r²SCAN puts the magnetic metals Cr, Fe and Co too low in energy beside many of their compounds, so one that has been made can seem unstable, most of all where that element is among its competing phases.", "r²SCAN can give a metal moments that are too large, or that the real one lacks, and can choose the wrong order."], "caution": "The crystal's structure or ground state is in some doubt; see the notes after the results.", "structure": {"cell": {"a": 4, "c": 3.218}, "sites": [["Cr", "1a", 0, 0, 0], ["Ni", "1c", 0.5, 0.5, 0], ["Al", "2e", 0, 0.5, 0.5]], "relaxed_in": "r²SCAN", "starting_structure": "a calculated one from the Alexandria database"}, "values": {"log_moment_slope_with_log_volume": 1.94, "hydrostatic_bulk_modulus_GPa": 125}, "ground_state": {"method": "r²SCAN", "program": "dft", "energy_above_hull_meV_per_atom": 97, "magnetic_order": "antiferromagnetic", "kind_of_order_is_decided_in_this_method": false}, "notes_on_the_results": {"notes": ["With 2% less and more volume (steps of 0.02 in ln V), and the shape and atoms relaxed, in the same magnetic order, the pressure changes by +2.64 and −2.34 GPa, which is a bulk modulus of 125 GPa. Each 1% of volume changes a by 0.24% and c by 0.53%.", "The integral of the spin density's size, which is 0.95 μB per atom, changes by −3.77% when squeezed and by +4.00% when stretched, so d ln m/d ln V is 1.94.", "The remaining notes are on the crystal's structure and ground state.", "Another structure of this formula, one built by analogy with a form of MnNiAl₂, in space group P4/mmm too but with its atoms arranged differently, lies 53 meV per atom below the crystal.", "The magnetic order is undecided, since the lowest states are too close to rank with confidence."]}, "run_times": {"this_property": ["r²SCAN relaxation in a fixed cell, 7 runs (8 atoms, 810 k-points, spin-polarised, 1 step): 6 to 15 s each on 16 vCPUs, summing to 74 s."]}}